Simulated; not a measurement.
{"formula": "La3Ir2PtSn3", "space_group": "P-62m", "property": "relaxed structure and formation energy", "method": {"name": "r²SCAN", "program": "our DFT code", "known_error": "On alloys and other crystals with few anions or none in our tests, it missed measured formation enthalpies by 0.05 eV per atom and volumes by 1.5% on average. Its competing phases and elements may have used any of our builds. Put on one zero, their energies agreed within 0.13 meV per atom in nine of ten, but about one magnetic run in fifty ended in another state."}, "notes": ["A learned potential took the relaxation's first steps, and DFT finished it. No distortion of lower symmetry was looked for, except any that an order of spins or orbitals brings, so the crystal may be unstable against one.", "The values with spin–orbit coupling rest on a further run, with no atom moved. All the others leave it out. In our tests on six compounds, our DFT code and VASP differed by 0.01 eV per atom on average in the coupling's effect on the formation energy.", "The hull is built from a list of measured and predicted phases of these elements, in the same method. Most of those were relaxed by a learned potential and then loosely by DFT, which in a few left the potential's cell as it was.", "In our tests the cohesive energies of 22 transition metals missed by 0.4 eV per atom on average, and a compound carries its elements' errors in proportion.", "The states at the Fermi level are averaged over about 0.1 eV.", "The formation energy is relative to double hcp La, fcc Ir, fcc Pt and grey Sn.", "Our list of phases has no other structure of this formula, so none was compared.", "r²SCAN puts grey tin, the reference for Sn, about 0.1 eV per atom too far below white tin, the metal (against the real difference in Mehl et al., arXiv:2010.07168). So a metal's formation energy can be about 0.1 eV too high for each Sn atom, as our fit to measured intermetallics also finds, with a wide scatter. That changes its energy above the hull only where elemental Sn is a competing phase."], "values": {"formation_energy_eV_per_atom": -0.957, "energy_above_hull_meV_per_atom": 40, "cohesive_energy_eV_per_atom": 5.57, "band_gap_eV": 0.0, "states_at_fermi_level_per_eV_per_atom": 0.41, "unenhanced_sommerfeld_coefficient_mJ_per_K2_per_mol_of_atoms": 0.96, "density_g_per_cm3": 10.72, "volume_Å3_per_atom": 23.28, "magnetic_order": "none", "formation_energy_with_spin_orbit_eV_per_atom": -0.941, "band_gap_with_spin_orbit_eV": 0.0, "states_at_fermi_level_with_spin_orbit_per_eV_per_atom": 0.41, "dimensions_of_bonding": 3, "is_polar": false, "nearest_neighbours_Å": {"Pt–Sn": 2.84, "Ir–Sn": 2.88, "La–Ir": 3.1}, "neighbours": {"La": "4 Ir at 3.10 Å, 1 Pt at 3.16 Å, 6 Sn (2 at 3.28 and 4 at 3.47 Å) and 4 La at 3.94 Å", "Ir": "3 Sn at 2.88 Å and 6 La at 3.10 Å", "Pt": "6 Sn at 2.84 Å and 3 La at 3.16 Å", "Sn": "2 Pt at 2.84 Å, 2 Ir at 2.88 Å, 6 La (2 at 3.28 and 4 at 3.47 Å) and 2 Sn at 3.30 Å"}, "lowest_mixture_of_other_formulas": [{"formula": "LaIrSn", "space_group": "P-62m", "share_of_atoms": 0.5, "formation_energy_eV_per_atom": -0.883, "structure_is_from": "the Materials Project"}, {"formula": "La3IrPt2Sn3", "space_group": "P-62m", "share_of_atoms": 0.5, "formation_energy_eV_per_atom": -1.111, "structure_is_from": "OQMD"}], "energy_above_that_mixture_meV_per_atom": 40}, "structure": {"cell": {"a": 7.568, "c": 4.224}, "sites": [["La", "3f", 0.4176, 0, 0], ["Ir", "2d", "1/3", "2/3", 0.5], ["Pt", "1a", 0, 0, 0], ["Sn", "3g", 0.7486, 0, 0.5]], "relaxed_in": "r²SCAN", "before_relaxation": {"source": "a calculated one from the Open Quantum Materials Database", "space_group": "P-62m", "cell": {"a": 7.584, "c": 4.236}, "sites": [["La", "3f", 0.4177, 0, 0], ["Ir", "2d", "1/3", "2/3", 0.5], ["Pt", "1a", 0, 0, 0], ["Sn", "3g", 0.7485, 0, 0.5]]}}, "notes_on_the_results": {"notes": ["No lower state came from starting with parallel or opposed spins."]}, "run_times": {"relaxation_and_ground_state": ["The learned potential PET-MAD, first guess at the structure, which DFT may not use (9 atoms): 11 s on 4 vCPUs (AMD EPYC).", "Our DFT code, r²SCAN single point, 9 runs (9 atoms): from 12 s (225 k-points, light settings) to 25 s (225 k-points, spin-polarised, light settings) on 4 vCPUs (AMD EPYC), summing to 2.8 min.", "Our DFT code, r²SCAN single point, 3 runs (18 atoms, spin-polarised, light settings): from 20 s (5×5×5 k-mesh) to 72 s (162 k-points) on 16 vCPUs, summing to 1.9 min.", "Our DFT code, r²SCAN relaxation (9 atoms, 225 k-points, 5 steps): 22 s on 4 vCPUs (AMD EPYC).", "Our DFT code, r²SCAN single point with band energies (9 atoms, 243 k-points, bands at 120 k-points): 15 s on 16 vCPUs (Intel Xeon).", "Our DFT code, r²SCAN single point with density of states (9 atoms, 112 k-points, 896-point k-mesh for the density of states): 25 s on 4 vCPUs (AMD EPYC).", "Our DFT code, r²SCAN+SOC single point with density of states (9 atoms, 112 k-points, 896-point k-mesh for the density of states): 31 s on 16 vCPUs (AMD EPYC).", "Together these used 58 vCPU-minutes."]}}